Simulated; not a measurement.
{"material": "amorphous Ta₉₀Sc₁₀ oxide", "family": "amorphous high-κ oxides", "design": {"base": "Ta", "second": "Sc", "second_percent": 10, "third": null, "third_percent": 0, "fourth": null, "fourth_percent": 0, "nitrogen": 0}, "nominal_atomic_percent": {"O": 70.59, "Sc": 2.94, "Ta": 26.47}, "method": "One cell of this glass, which learned potentials quenched from the melt and DFT then relaxed. One cell's values scatter about the glass's. Springs kept the hot anions from pairing. So fast a quench leaves more disorder than a real glass has, and the composition may really crystallise or unmix. VASP then calculated the cells in r²SCAN+rVV10 at one k-point, without spin. A cell counts as relaxed if no force is over 0.15 eV/Å. A learned potential proposes how the ions follow a strain or a field, and directions in which it slides are pinned. That can leave one cell's modulus a fifth too high. The moduli are Voigt's averages, an upper bound. Neighbours are counted within 1.32 times the cation's usual distance to its three nearest anions, and their means are over the cations. The mean bond length averages each kind of bond's median. The formation energy is from the elements' crystals and molecules, whose runs had their own cutoff and k-meshes, with no correction. The electrons' responses are plain r²SCAN's. The spectrum is of independent electrons on a finer mesh, with the empty bands raised by HSE06's shift. Tauc's line is fitted where α is 30,000 to 200,000 per cm, and no gap is given where it ends well below the cells' lowest transitions. The index is at 633 nm, from ε∞ in a finite field, with that spectrum's dispersion.", "check_against_measurements": {"summary": "Against measurements on dense films and bulk glasses of oxides and oxynitrides, this method's mean error, and its root-mean-square error in a change, were: density 1% low and 5% (45 cases); Young's modulus 18% low and 21% (29 cases); index 1% high and 3% (34 cases); dielectric constant κ 3% low and 37% (76 cases); Tauc gap 13% low and 23% (31 cases, and 1 with no value). Over amorphous materials of all sorts, they were 1% high and 2% for 50 bond lengths, and 1% high and 13% for 53 coordination numbers. No formation energy or thermal conductivity was compared.", "properties": {"density": {"bar": "met", "least_change_taken_as_resolved": "12%"}, "Young's modulus": {"bar": "missed, with an error in a change of 21% (23% among films), against a bar of 11% and 64% for predicting no change", "least_change_taken_as_resolved": "26%"}, "refractive index": {"bar": "missed, with an error in a change of 4.1% among films, against a bar of 3.5% and 19% for predicting no change", "least_change_taken_as_resolved": "7%"}, "dielectric constant κ": {"bar": "missed, with an error in a change of 37% (45% among films), against a bar of 15% and 90% for predicting no change", "least_change_taken_as_resolved": "57%"}, "Tauc gap": {"bar": "missed, with an error in a change of 23%, against a bar of 9% and 39% for predicting no change", "least_change_taken_as_resolved": "26%"}, "mean bond length": {"bar": "missed, with an error in a change of 2.7% among films, against a bar of 2% and 22% for predicting no change", "least_change_taken_as_resolved": "4%"}, "mean coordination number": {"bar": "missed, with an error in a change of 13% (15% among films), against a bar of 10% and 69% for predicting no change", "least_change_taken_as_resolved": "17%"}}}, "atoms_in_the_cell": {"O": 72, "Sc": 3, "Ta": 27}, "density_g_per_cm3": 7.205, "youngs_modulus_gpa": 101.935, "mean_coordination": 5.633, "mean_bond_length_angstrom": 1.973, "formation_energy_ev_per_atom": -3.104, "bulk_modulus_gpa": 68.65, "shear_modulus_gpa": 40.692, "failures": [], "structure_from_the_learned_potential": {"cubic_cell_side_angstrom": 11.271, "positions_angstrom": {"O": [[8.03, 1.998, 5.344], [10.347, 4.953, 3.864], [9.702, 2.339, 3.075], [3.474, 1.931, 4.403], [6.22, 3.272, 10.086], [5.327, 8.891, 6.553], [8.659, 4.509, 6.159], [0.364, 6.317, 6.47], [7.352, 5.526, 9.09], [4.717, 5.53, 8.331], [3.677, 0.582, 2.316], [7.293, 2.392, 1.066], [0.306, 8.971, 1.37], [2.057, 5.917, 8.532], [3.79, 3.05, 6.964], [0.103, 6.431, 1.44], [5.512, 10.256, 3.215], [8.824, 9.337, 0.281], [6.498, 7.59, 1.755], [7.165, 8.82, 9.395], [9.814, 5.833, 8.276], [8.902, 4.061, 10.509], [5.524, 0.923, 5.891], [3.825, 7.054, 2.273], [2.375, 7.379, 10.934], [3.393, 10.901, 8.019], [1.554, 9.038, 6.582], [1.506, 1.399, 6.183], [9.759, 6.997, 10.646], [1.242, 3.764, 7.045], [3.121, 9.31, 1.768], [9.367, 8.669, 2.77], [3.596, 10.494, 5.179], [0.342, 8.381, 4.112], [0.937, 1.348, 8.863], [9.56, 8.924, 7.752], [8.938, 6.199, 1.589], [3.468, 4.764, 5.236], [5.416, 5.116, 3.173], [10.833, 3.858, 1.356], [10.504, 2.654, 5.594], [10.093, 10.565, 4.983], [7.614, 11.256, 7.39], [4.516, 3.071, 1.447], [3.213, 7.542, 5.486], [5.237, 7.001, 10.378], [1.131, 1.489, 1.226], [7.566, 7.099, 7.05], [7.719, 4.175, 3.254], [6.436, 3.613, 7.032], [1.866, 6.306, 3.721], [10.363, 3.486, 8.145], [3.497, 8.246, 8.395], [0.321, 4.85, 10.073], [3.931, 4.88, 10.564], [2.088, 4.644, 1.545], [5.659, 9.688, 0.565], [7.279, 0.43, 10.27], [1.369, 3.571, 4.041], [7.819, 9.358, 5.472], [9.615, 1.677, 11.142], [3.373, 1.948, 10.153], [10.183, 0.451, 7.323], [5.468, 6.086, 5.648], [5.263, 7.887, 4.017], [1.187, 10.782, 3.186], [7.666, 6.853, 4.195], [2.168, 10.779, 10.936], [5.963, 1.821, 3.457], [8.081, 2.445, 8.439], [6.54, 5.022, 0.865], [10.124, 11.259, 2.051]], "Sc": [[8.555, 7.443, 8.75], [1.936, 7.541, 1.528], [3.041, 3.438, 0.275]], "Ta": [[1.296, 7.569, 5.464], [6.998, 1.663, 6.746], [11.246, 1.95, 7.194], [7.21, 9.902, 10.824], [9.987, 7.982, 1.126], [2.45, 2.933, 5.546], [10.523, 1.749, 1.478], [8.534, 4.359, 7.99], [6.116, 3.239, 2.308], [0.796, 4.882, 2.849], [2.494, 0.553, 9.428], [6.702, 7.84, 5.643], [3.465, 6.81, 9.571], [9.256, 3.564, 4.481], [5.864, 5.181, 10.39], [5.012, 8.74, 2.196], [10.235, 5.137, 0.004], [9.064, 10.267, 6.64], [0.432, 5.142, 8.053], [7.793, 2.274, 10.506], [2.216, 11.07, 1.646], [7.33, 6.08, 2.562], [4.859, 4.619, 6.776], [3.533, 9.393, 6.789], [4.673, 0.451, 4.176], [4.106, 6.268, 4.059], [10.701, 9.962, 3.358]]}}, "structure_relaxed_by_dft": {"cubic_cell_side_angstrom": 11.246, "positions_angstrom": {"O": [[8.001, 1.992, 5.338], [10.31, 4.942, 3.837], [9.703, 2.319, 3.062], [3.471, 1.919, 4.381], [6.189, 3.265, 10.053], [5.317, 8.83, 6.56], [8.666, 4.512, 6.128], [0.34, 6.284, 6.414], [7.322, 5.54, 9.102], [4.688, 5.541, 8.332], [3.705, 0.588, 2.285], [7.284, 2.397, 1.063], [0.299, 8.989, 1.325], [2.026, 5.943, 8.516], [3.811, 3.008, 6.962], [0.1, 6.429, 1.463], [5.542, 10.231, 3.199], [8.728, 9.292, 0.295], [6.5, 7.577, 1.767], [7.114, 8.811, 9.324], [9.783, 5.839, 8.259], [8.881, 4.064, 10.473], [5.504, 0.919, 5.87], [3.826, 7.026, 2.267], [2.353, 7.361, 10.973], [3.429, 10.887, 7.98], [1.542, 9.018, 6.56], [1.503, 1.375, 6.179], [9.76, 6.998, 10.606], [1.259, 3.751, 7.048], [3.096, 9.297, 1.828], [9.363, 8.643, 2.782], [3.599, 10.439, 5.149], [0.455, 8.39, 4.007], [0.956, 1.384, 8.874], [9.553, 8.906, 7.73], [8.918, 6.19, 1.553], [3.464, 4.735, 5.246], [5.404, 5.085, 3.181], [10.802, 3.857, 1.35], [10.488, 2.644, 5.592], [10.097, 10.524, 4.981], [7.581, 11.232, 7.385], [4.498, 3.071, 1.438], [3.207, 7.494, 5.507], [5.213, 6.996, 10.386], [1.149, 1.524, 1.188], [7.587, 7.035, 7.03], [7.706, 4.151, 3.251], [6.463, 3.646, 7.039], [1.878, 6.264, 3.716], [10.319, 3.5, 8.112], [3.461, 8.252, 8.415], [0.323, 4.824, 10.039], [3.889, 4.868, 10.545], [2.078, 4.613, 1.538], [5.575, 9.643, 0.535], [7.227, 0.437, 10.251], [1.355, 3.554, 4.049], [7.794, 9.33, 5.458], [9.601, 1.683, 11.085], [3.439, 1.936, 10.12], [10.14, 0.462, 7.333], [5.456, 6.061, 5.643], [5.244, 7.867, 4.025], [1.191, 10.822, 3.161], [7.652, 6.823, 4.191], [2.196, 10.751, 10.895], [5.972, 1.802, 3.454], [8.068, 2.447, 8.423], [6.521, 5.007, 0.88], [10.105, 11.235, 2.016]], "Sc": [[8.531, 7.448, 8.739], [1.917, 7.543, 1.595], [3.01, 3.401, 0.271]], "Ta": [[1.298, 7.549, 5.431], [6.962, 1.667, 6.748], [11.229, 1.944, 7.209], [7.133, 9.872, 10.774], [9.958, 7.982, 1.115], [2.45, 2.907, 5.542], [10.512, 1.753, 1.449], [8.484, 4.376, 7.962], [6.097, 3.228, 2.309], [0.777, 4.852, 2.842], [2.529, 0.562, 9.392], [6.692, 7.8, 5.64], [3.428, 6.81, 9.587], [9.239, 3.53, 4.475], [5.827, 5.169, 10.381], [5.0, 8.715, 2.19], [10.212, 5.142, 11.242], [9.036, 10.251, 6.623], [0.415, 5.143, 8.018], [7.776, 2.271, 10.473], [2.23, 11.063, 1.618], [7.323, 6.047, 2.555], [4.843, 4.605, 6.786], [3.518, 9.362, 6.778], [4.674, 0.435, 4.154], [4.099, 6.246, 4.06], [10.698, 9.957, 3.335]]}}, "run_times": ["melt and quench on the learned potential PET-MAD-S 1.6, 4 runs (102 atoms): 4,509 to 6,427 s each on 4 vCPUs (Intel Xeon).", "r²SCAN+rVV10 relaxation in VASP, 6 runs (102 atoms): 672 to 2,174 s each on 16 vCPUs (AMD EPYC, Intel Xeon).", "r²SCAN response to a field in VASP, 4 runs (102 atoms): 1,351 to 3,453 s each on 16 vCPUs (AMD EPYC, Intel Xeon).", "r²SCAN response to a field in VASP (again, by damped steps, as the Born charges had missed their sum rule) (102 atoms): 5,191 s on 16 vCPUs (AMD EPYC).", "r²SCAN+rVV10 force constants in VASP, 4 runs (102 atoms): 556 to 804 s each on 16 vCPUs (AMD EPYC, Intel Xeon).", "r²SCAN+rVV10 elastic constants in VASP, 6 runs (102 atoms): 826 to 1,548 s each on 16 vCPUs (AMD EPYC, Intel Xeon).", "HSE06 levels in VASP, 4 runs (102 atoms): 285 to 415 s each on 16 vCPUs (AMD EPYC, Intel Xeon).", "r²SCAN optical spectrum in VASP, 4 runs (102 atoms): 686 to 1,069 s each on 16 vCPUs (AMD EPYC, Intel Xeon).", "melt and quench on the learned potential PET-MAD-S 1.6 (with VASP's single points, to correct its pressure), 2 runs (102 atoms): 4,855 to 9,723 s each on 4 vCPUs (AMD EPYC, Intel Xeon)."]}